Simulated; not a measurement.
{"formula": "Pd3Cu2Au8", "space_group": "P2/m", "property": "band gap", "method": {"name": "HSE06, without phonons or spin–orbit coupling", "program": "dft", "known_error": "In our tests HSE06 closed several narrow gaps, of up to 0.3 eV, and an optical one of 0.75 eV. A zero can also be false where the real crystal has a lower symmetry."}, "structure": {"cell": {"a": 6.404, "b": 4.039, "c": 8.449, "beta": 102.38}, "sites": [["Pd", "1a", 0, 0, 0], ["Pd", "2n", 0.2774, 0.5, 0.9224], ["Cu", "2m", 0.306, 0, 0.425], ["Au", "2m", 0.1087, 0, 0.6787], ["Au", "2m", 0.4368, 0, 0.1485], ["Au", "2n", 0.1522, 0.5, 0.2316], ["Au", "2n", 0.3916, 0.5, 0.6239]], "relaxed_in": "r²SCAN", "starting_structure": "a calculated one from the Alexandria database"}, "values": {"band_gap_eV": 0.0, "band_gap_with_spin_orbit_eV": null}, "ground_state": {"method": "r²SCAN", "program": "dft", "energy_above_hull_meV_per_atom": 51, "band_gap_eV": 0.0, "band_gap_with_spin_orbit_eV": 0.0, "magnetic_order": "none"}, "notes_on_the_results": {"notes": ["HSE06 with spin–orbit coupling wasn't run, since so plain a metal would have no gap with it either."]}, "run_times": {"this_property": ["HSE06 single point with band energies (13 atoms, 80 k-points, bands at 15 k-points): 39 s on 16 vCPUs (AMD EPYC)."]}}